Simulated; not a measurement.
{"material": "Cmcm BaCu₄S₃(010) on R-3m RbLuO₂(10-14)", "family": "junctions of semiconductors and insulators", "design": {"substrate": "RbLuO2", "film": "BaCu4S3", "fit": 1}, "method": "One abrupt interface between two stoichiometric slabs in vacuum, at 0 K, with the film strained to the substrate. Indices are on the axes of each space group's standard setting. Each crystal was relaxed beforehand in r²SCAN+rVV10 in VASP. The learned potential PET-MAD ranked its faces and endings, and with D3 chose the arrangement, and but for magnetic metals and some other magnets set the film's thinning and inner displacements and each slab's far face, which DFT holds as they are. r²SCAN+rVV10 in our DFT code (PAW, 480 eV, dipole correction) relaxed up to 6 Å on each side of the interface, and the same atoms of each slab alone, for up to three pairs of endings. The values are those of the pair with the highest work of separation less the cost of its two cuts, which is the potential's less what the bare slabs gain in DFT. Band edges are those of the unstrained bulk crystals in HSE06, plus any spin–orbit shift from r²SCAN in VASP, lined up by the atoms' potentials in each slab's middle, and followed to the interface along any field there.", "check_against_measurements": {"summary": "The valence offsets were compared with published measurements on 103 pairs, whatever face was measured, and the conduction offsets on 40, many of them derived from measured gaps. They were 0.91 and 0.93 eV off (root mean square). Half of the valence offsets were within 0.38 eV, but 19 missed by over 1 eV, and the worst by 3.9 eV. Sorted afterwards, those with a face that is said to be made neutral by a partly filled plane, or with a warning of a field, did no better than predicting no change, and those with a gap of over 6 eV were about 1.2 eV off. The work and the dipole are unchecked. About a fifth of the library was added after this comparison: most of its magnets, ordered alloys and semimetals, every crystal of over 24 atoms, and those with Pr, Nd or a noble gas.", "properties": {"valence offset": {"bar": "missed, with a mean error in a change of 0.92 eV, against a bar of 0.35 and 1.76 for predicting no change", "least_change_taken_as_resolved": "0.95 eV"}, "conduction offset": {"bar": "missed, with a mean error in a change of 0.70 eV, against a bar of 0.35 and 1.42 for predicting no change", "least_change_taken_as_resolved": "0.95 eV"}}}, "known_limit": "Where our DFT code holds a lanthanide's 4f shell in the core, it uses pslibrary's PAW files with an added f projector. That projector was set by agreement with VASP, so a repeat in VASP isn't wholly independent. Our DFT code often warns that a k-mesh, which is shifted off Γ, lacks the crystal's symmetry. For 107 bulk crystals with that warning, the HSE06 gaps were within 0.1 eV of VASP's. Its effect on the slabs is untested.", "warnings": ["The 4f electrons of Lu are held in the core, as for a trivalent atom, by pslibrary's PAW files with an added f projector that was set by agreement with VASP.", "Nothing tests how far the two crystals would react in time, or whether this interface could be grown. Other faces, endings or oxygen contents can give very different values."], "caution": "Some of these results are doubtful; see the notes after them.", "substrate": {"formula": "RbLuO2", "space_group": "R-3m", "lattice_lengths_A": [3.366, 3.366, 19.334], "face": "(10-14)", "cells_in_the_ending": 1, "outer_planes_before_relaxing": "RbLuO, O at 0.5 Å, RbLuO at 2.7 Å", "on_the_relaxed_bare_face": "each element's outermost atom lies at a depth of 0.0 Å for Rb, 0.3 Å for O and 0.6 Å for Lu", "hse06_gap_eV": 5.17, "r2scan_rvv10_gap_without_spin_orbit_coupling_eV": 4.17, "spin_orbit_coupling_included": true, "bare_ionisation_energy_eV": 4.59, "bare_electron_affinity_eV": -0.58}, "film": {"formula": "BaCu4S3", "space_group": "Cmcm", "lattice_lengths_A": [3.927, 14.27, 10.082], "face": "(010)", "cells_in_the_ending": 1, "outer_planes_before_relaxing": "Ba, S₂ at 1.5 Å, Cu₂ at 2.3 Å, S at 2.8 Å (the cut goes through a plane of Ba₂, and leaves it partly filled, with Ba)", "on_the_relaxed_bare_face": "each element's outermost atom lies at a depth of 0.0 Å for Ba, 0.5 Å for S and 1.4 Å for Cu", "note": "The lattice lengths are the unstrained crystal's, and the bare levels the strained film's.", "hse06_gap_eV": 0.87, "r2scan_rvv10_gap_without_spin_orbit_coupling_eV": 0.17, "spin_orbit_coupling_included": true, "bare_ionisation_energy_eV": 3.15, "bare_electron_affinity_eV": 2.28}, "fit": "2 cells of BaCu₄S₃(010) on 3 of RbLuO₂(10-14), with [100] along [20-2-1], in 76.0 Å² and 224 atoms; the film is strained by +0.2% and −4.2% in the plane and +3.3% along its normal", "values": {"valence_offset_eV": 1.74, "conduction_offset_eV": -2.56, "work_of_separation_J_per_m2": 0.75, "shortest_distance_across_A": 2.47, "interface_dipole_eV": 0.3, "alignment": "straddling (type I), with the lower conduction edge in BaCu₄S₃ and the higher valence edge in BaCu₄S₃"}, "standard_errors": {}, "definitions": {"valence_offset_eV": "The film's valence edge less the substrate's.", "conduction_offset_eV": "The film's conduction edge less the substrate's.", "work_of_separation_J_per_m2": "The energy to part the interface into two relaxed slabs, with the film still strained.", "shortest_distance_across_A": "The shortest distance between an atom of the substrate and one of the film.", "interface_dipole_eV": "How far joining raises the film's levels against the substrate's, from where a common vacuum level puts them."}, "search": ["the learned potential PET-MAD, with D3's dispersion, relaxed 32 placings, and has a work of separation of 0.78 J/m² for this one", "RbLuO₂ ends, before relaxing and in one cell of its face, in RbLuO, O at 0.5 Å, RbLuO at 2.7 Å", "BaCu₄S₃ ends, before relaxing and in one cell of its face, in Ba, S₂ at 1.5 Å, Cu₂ at 2.3 Å, S at 2.8 Å (the cut goes through a plane of Ba₂, and leaves it partly filled, with Ba)"], "other_endings": [], "bonding": "shortest distance across 2.47 Å (Ba–O, the film's atom first); contacts within 1.17 times their covalent radii and 0.7 Å of both atoms' shortest: Ba–O 2.6 per nm² at 2.47–2.68 Å, S–Rb 6.6 per nm² at 3.32–3.54 Å, S–Lu 2.6 per nm² at 3.41 Å, Cu–Rb 2.6 per nm² at 3.49 Å", "structure": {"cell_A": [[0.0, 7.526, 0.0], [-10.099, 0.0, 0.0], [0.0, 0.0, 64.0]], "symbols": "O Rb Lu O O Rb Lu O O Rb Lu O O Rb Lu O O Rb Lu O O Rb Lu O O Rb Lu O O Rb Lu O O Rb Lu O O Rb Lu O O Rb Lu O O Rb Lu O O Rb Lu O O Rb Lu O O Rb Lu O O Rb Lu O O Rb Lu O O Rb Lu O O Rb Lu O O Rb Lu O O Rb Lu O O Rb Lu O O Rb Lu O O Rb Lu O Ba S S Cu Cu S Cu Cu Cu Cu S Cu Cu S S Ba Ba S S Cu Cu S Cu Cu Cu Cu S Cu Cu S S Ba Ba S S Cu Cu S Cu Cu Cu Cu S Cu Cu S S Ba Ba S S Cu Cu S Cu Cu Cu Cu S Cu Cu S S Ba Ba S S Cu Cu S Cu Cu Cu Cu S Cu Cu S S Ba Ba S S Cu Cu S Cu Cu Cu Cu S Cu Cu S S Ba Ba S S Cu Cu S Cu Cu Cu Cu S Cu Cu S S Ba Ba S S Cu Cu S Cu Cu Cu Cu S Cu Cu S S Ba", "substrate_atoms": 96, "positions_from_the_learned_potential_A": [[-3.37, 6.82, 7.98], [-5.04, 4.44, 7.65], [-5.05, 0.64, 8.27], [-3.37, 2.18, 8.37], [-5.05, 0.79, 10.4], [-3.36, 5.94, 10.58], [-3.37, 2.3, 10.59], [-5.05, 3.72, 10.87], [-3.37, 2.31, 12.87], [-5.05, 7.52, 13.13], [-5.05, 3.76, 13.13], [-3.37, 5.21, 13.39], [-5.05, 3.81, 15.37], [-3.37, 1.5, 15.62], [-3.37, 5.27, 15.62], [-5.05, 6.72, 15.88], [-3.37, 5.32, 17.86], [-5.05, 3.01, 18.12], [-5.05, 6.77, 18.12], [-3.37, 0.7, 18.38], [-5.05, 6.82, 20.36], [-3.37, 4.51, 20.62], [-3.37, 0.75, 20.62], [-5.05, 2.2, 20.88], [-3.37, 0.8, 22.82], [-4.99, 6.09, 23.18], [-5.04, 2.22, 23.13], [-3.37, 3.71, 23.34], [-5.06, 2.35, 25.32], [-6.39, 0.07, 25.81], [-6.65, 3.83, 25.54], [-5.03, 5.17, 25.75], [-0.0, 6.82, 7.98], [-1.68, 4.44, 7.65], [-1.68, 0.64, 8.27], [-10.1, 2.18, 8.37], [-1.68, 0.79, 10.4], [-10.1, 5.94, 10.58], [-0.0, 2.3, 10.59], [-1.68, 3.72, 10.87], [-0.0, 2.31, 12.87], [-1.68, 7.52, 13.13], [-1.68, 3.76, 13.13], [-0.0, 5.21, 13.39], [-1.68, 3.81, 15.37], [-0.0, 1.5, 15.62], [-0.0, 5.27, 15.62], [-1.68, 6.72, 15.88], [0.0, 5.32, 17.86], [-1.68, 3.01, 18.12], [-1.68, 6.77, 18.12], [-0.0, 0.7, 18.38], [-1.68, 6.82, 20.36], [0.0, 4.51, 20.62], [-0.0, 0.75, 20.62], [-1.68, 2.2, 20.88], [-10.1, 0.78, 22.88], [-1.74, 6.09, 23.18], [-1.7, 2.22, 23.13], [-10.06, 3.72, 23.4], [-1.67, 2.35, 25.32], [-3.38, 6.87, 27.5], [-3.37, 3.79, 25.49], [-1.71, 5.17, 25.75], [-6.73, 6.82, 7.98], [-8.41, 4.44, 7.65], [-8.42, 0.64, 8.27], [-6.73, 2.18, 8.37], [-8.42, 0.79, 10.4], [-6.73, 5.94, 10.58], [-6.73, 2.3, 10.59], [-8.42, 3.72, 10.87], [-6.73, 2.31, 12.87], [-8.42, 7.52, 13.13], [-8.42, 3.76, 13.13], [-6.73, 5.21, 13.39], [-8.42, 3.81, 15.37], [-6.73, 1.5, 15.62], [-6.73, 5.27, 15.62], [-8.42, 6.72, 15.88], [-6.73, 5.32, 17.86], [-8.42, 3.01, 18.12], [-8.42, 6.77, 18.12], [-6.73, 0.7, 18.38], [-8.42, 6.82, 20.36], [-6.73, 4.51, 20.62], [-6.73, 0.75, 20.62], [-8.42, 2.2, 20.88], [-6.74, 0.79, 22.88], [-8.42, 6.09, 23.26], [-8.42, 2.21, 23.17], [-6.77, 3.72, 23.4], [-8.42, 2.27, 25.55], [-0.35, 0.07, 25.8], [-0.08, 3.83, 25.53], [-8.42, 5.16, 25.94], [-3.38, 3.69, 56.35], [-1.15, 1.8, 55.77], [-5.6, 1.81, 55.76], [-0.34, 3.69, 54.89], [-6.41, 3.69, 54.89], [-8.43, 3.69, 53.93], [-4.65, 5.54, 53.68], [-2.1, 5.59, 53.69], [-7.18, 1.8, 53.28], [-9.67, 1.8, 53.27], [-3.38, 3.69, 52.81], [-1.11, 3.7, 52.15], [-5.65, 3.68, 52.14], [-0.3, 1.82, 51.17], [-6.46, 1.8, 51.17], [-3.38, 1.81, 49.85], [-8.43, 3.69, 49.6], [-1.41, 3.68, 48.27], [-5.36, 3.7, 48.28], [-0.62, 1.79, 47.38], [-6.13, 1.83, 47.37], [-8.43, 1.81, 46.9], [-4.61, 3.64, 46.14], [-2.14, 3.74, 46.14], [-7.19, 3.74, 45.93], [-9.66, 3.64, 45.93], [-3.38, 1.81, 45.17], [-1.08, 5.59, 44.69], [-5.67, 5.55, 44.69], [-0.3, 3.7, 43.8], [-6.46, 3.68, 43.79], [-3.38, 3.69, 42.47], [-8.43, 5.57, 42.22], [-1.41, 1.8, 40.9], [-5.36, 1.82, 40.9], [-0.62, 3.67, 40.0], [-6.13, 3.71, 40.0], [-8.43, 3.69, 39.52], [-4.61, 5.52, 38.77], [-2.14, 5.62, 38.76], [-7.19, 1.86, 38.56], [-9.66, 1.76, 38.56], [-3.38, 3.69, 37.8], [-1.08, 3.71, 37.32], [-5.67, 3.67, 37.32], [-0.3, 5.59, 36.42], [-6.46, 5.56, 36.42], [-3.38, 1.81, 35.1], [-8.43, 3.69, 34.85], [-1.41, 3.68, 33.53], [-5.36, 3.7, 33.53], [-0.6, 1.81, 32.57], [-6.16, 1.83, 32.57], [-8.43, 1.84, 31.88], [-4.61, 3.69, 31.45], [-2.15, 3.69, 31.44], [-7.14, 3.67, 30.94], [-9.71, 3.66, 30.94], [-3.38, 5.56, 30.69], [-1.28, 5.52, 29.89], [-5.48, 5.52, 29.89], [-0.59, 3.68, 28.81], [-6.16, 3.68, 28.8], [-8.43, 5.59, 28.4], [-3.38, 7.45, 56.35], [-1.15, 5.57, 55.77], [-5.6, 5.57, 55.76], [-0.34, 7.45, 54.89], [-6.41, 7.45, 54.89], [-8.43, 7.45, 53.93], [-4.65, 1.78, 53.68], [-2.1, 1.83, 53.69], [-7.18, 5.57, 53.28], [-9.67, 5.57, 53.27], [-3.38, 7.45, 52.81], [-1.11, 7.47, 52.15], [-5.65, 7.44, 52.14], [-0.3, 5.59, 51.17], [-6.46, 5.56, 51.17], [-3.38, 5.57, 49.85], [-8.43, 7.45, 49.6], [-1.41, 7.44, 48.27], [-5.36, 7.46, 48.28], [-0.62, 5.55, 47.38], [-6.13, 5.59, 47.37], [-8.43, 5.57, 46.9], [-4.61, 7.4, 46.14], [-2.14, 7.5, 46.14], [-7.19, 7.5, 45.93], [-9.66, 7.4, 45.93], [-3.38, 5.57, 45.17], [-1.08, 1.83, 44.69], [-5.67, 1.79, 44.69], [-0.3, 7.47, 43.8], [-6.46, 7.44, 43.79], [-3.38, 7.45, 42.47], [-8.43, 1.81, 42.22], [-1.41, 5.56, 40.9], [-5.36, 5.58, 40.9], [-0.62, 7.43, 40.0], [-6.13, 7.47, 40.0], [-8.43, 7.45, 39.52], [-4.61, 1.76, 38.77], [-2.14, 1.86, 38.76], [-7.19, 5.62, 38.56], [-9.66, 5.52, 38.56], [-3.38, 7.45, 37.8], [-1.08, 7.48, 37.32], [-5.67, 7.43, 37.32], [-0.3, 1.82, 36.42], [-6.46, 1.8, 36.42], [-3.38, 5.57, 35.1], [-8.43, 7.45, 34.85], [-1.41, 7.44, 33.53], [-5.36, 7.46, 33.53], [-0.59, 5.55, 32.57], [-6.17, 5.57, 32.57], [-8.43, 5.53, 31.89], [-4.62, 7.43, 31.43], [-2.14, 7.43, 31.43], [-7.17, 7.46, 31.1], [-9.69, 7.44, 31.1], [-3.38, 1.81, 30.75], [-1.37, 1.86, 29.8], [-5.39, 1.86, 29.8], [-0.54, 7.47, 29.05], [-6.21, 7.47, 29.05], [-8.43, 1.83, 28.24]], "relaxed_positions_A": [[-3.37, 6.82, 7.98], [-5.04, 4.44, 7.65], [-5.05, 0.64, 8.27], [-3.37, 2.18, 8.37], [-5.05, 0.79, 10.4], [-3.36, 5.94, 10.58], [-3.37, 2.3, 10.59], [-5.05, 3.72, 10.87], [-3.37, 2.31, 12.87], [-5.05, 7.52, 13.13], [-5.05, 3.76, 13.13], [-3.37, 5.21, 13.39], [-5.05, 3.81, 15.37], [-3.37, 1.5, 15.62], [-3.37, 5.27, 15.62], [-5.05, 6.72, 15.88], [-3.37, 5.32, 17.86], [-5.05, 3.01, 18.12], [-5.05, 6.77, 18.12], [-3.37, 0.7, 18.38], [-5.05, 6.82, 20.36], [-3.37, 4.51, 20.62], [-3.37, 0.75, 20.62], [-5.05, 2.2, 20.88], [-3.37, 0.82, 22.81], [-4.99, 6.09, 23.15], [-5.04, 2.21, 23.1], [-3.37, 3.69, 23.33], [-5.07, 2.35, 25.28], [-6.39, 0.07, 25.74], [-6.65, 3.81, 25.47], [-5.03, 5.14, 25.72], [-0.0, 6.82, 7.98], [-1.68, 4.44, 7.65], [-1.68, 0.64, 8.27], [-10.1, 2.18, 8.37], [-1.68, 0.79, 10.4], [-10.1, 5.94, 10.58], [-0.0, 2.3, 10.59], [-1.68, 3.72, 10.87], [0.0, 2.31, 12.87], [-1.68, 7.52, 13.13], [-1.68, 3.76, 13.13], [0.0, 5.21, 13.39], [-1.68, 3.81, 15.37], [0.0, 1.5, 15.62], [0.0, 5.27, 15.62], [-1.68, 6.72, 15.88], [0.0, 5.32, 17.86], [-1.68, 3.01, 18.12], [-1.68, 6.77, 18.12], [0.0, 0.7, 18.38], [-1.68, 6.82, 20.36], [0.0, 4.51, 20.62], [0.0, 0.75, 20.62], [-1.68, 2.2, 20.88], [-10.09, 0.81, 22.86], [-1.74, 6.09, 23.15], [-1.7, 2.21, 23.1], [-10.07, 3.7, 23.37], [-1.67, 2.35, 25.28], [-3.37, 6.81, 27.4], [-3.37, 3.76, 25.45], [-1.71, 5.14, 25.72], [-6.73, 6.82, 7.98], [-8.41, 4.44, 7.65], [-8.42, 0.64, 8.27], [-6.73, 2.18, 8.37], [-8.42, 0.79, 10.4], [-6.73, 5.94, 10.58], [-6.73, 2.3, 10.59], [-8.42, 3.72, 10.87], [-6.73, 2.31, 12.87], [-8.42, 7.52, 13.13], [-8.42, 3.76, 13.13], [-6.73, 5.21, 13.39], [-8.42, 3.81, 15.37], [-6.73, 1.5, 15.62], [-6.73, 5.27, 15.62], [-8.42, 6.72, 15.88], [-6.73, 5.32, 17.86], [-8.42, 3.01, 18.12], [-8.42, 6.77, 18.12], [-6.73, 0.7, 18.38], [-8.42, 6.82, 20.36], [-6.73, 4.51, 20.62], [-6.73, 0.75, 20.62], [-8.42, 2.2, 20.88], [-6.74, 0.81, 22.86], [-8.42, 6.08, 23.21], [-8.42, 2.21, 23.12], [-6.77, 3.7, 23.37], [-8.42, 2.28, 25.54], [-0.35, 0.07, 25.74], [-0.09, 3.81, 25.47], [-8.42, 5.14, 25.92], [-3.37, 3.7, 56.38], [-1.15, 1.82, 55.79], [-5.59, 1.82, 55.79], [-0.34, 3.7, 54.91], [-6.41, 3.7, 54.91], [-8.42, 3.7, 53.96], [-4.64, 5.56, 53.71], [-2.09, 5.61, 53.71], [-7.17, 1.82, 53.3], [-9.66, 1.82, 53.29], [-3.37, 3.7, 52.84], [-1.1, 3.72, 52.17], [-5.64, 3.69, 52.17], [-0.3, 1.84, 51.19], [-6.45, 1.81, 51.19], [-3.37, 1.82, 49.87], [-8.42, 3.7, 49.62], [-1.4, 3.69, 48.3], [-5.35, 3.71, 48.3], [-0.62, 1.8, 47.4], [-6.12, 1.84, 47.4], [-8.42, 1.82, 46.92], [-4.6, 3.65, 46.17], [-2.13, 3.75, 46.16], [-7.18, 3.75, 45.96], [-9.65, 3.65, 45.95], [-3.37, 1.82, 45.2], [-1.08, 5.61, 44.72], [-5.67, 5.56, 44.71], [-0.3, 3.72, 43.82], [-6.45, 3.69, 43.82], [-3.37, 3.7, 42.5], [-8.42, 5.58, 42.25], [-1.4, 1.81, 40.93], [-5.35, 1.83, 40.93], [-0.62, 3.68, 40.03], [-6.12, 3.72, 40.02], [-8.42, 3.7, 39.55], [-4.6, 5.53, 38.79], [-2.13, 5.63, 38.79], [-7.18, 1.87, 38.59], [-9.65, 1.77, 38.58], [-3.37, 3.7, 37.83], [-1.08, 3.73, 37.34], [-5.67, 3.68, 37.34], [-0.3, 5.6, 36.45], [-6.45, 5.57, 36.45], [-3.37, 1.82, 35.13], [-8.42, 3.7, 34.88], [-1.4, 3.69, 33.55], [-5.35, 3.71, 33.56], [-0.59, 1.82, 32.6], [-6.16, 1.84, 32.6], [-8.43, 1.85, 31.9], [-4.62, 3.72, 31.46], [-2.13, 3.72, 31.46], [-7.13, 3.69, 30.96], [-9.72, 3.67, 30.96], [-3.38, 5.58, 30.72], [-1.28, 5.55, 29.89], [-5.47, 5.55, 29.89], [-0.59, 3.7, 28.85], [-6.16, 3.7, 28.85], [-8.43, 5.61, 28.34], [-3.37, 7.46, 56.38], [-1.15, 5.58, 55.79], [-5.59, 5.58, 55.79], [-0.34, 7.46, 54.91], [-6.41, 7.46, 54.91], [-8.42, 7.46, 53.96], [-4.64, 1.79, 53.71], [-2.09, 1.84, 53.71], [-7.17, 5.58, 53.3], [-9.66, 5.58, 53.29], [-3.37, 7.46, 52.84], [-1.1, 7.48, 52.17], [-5.64, 7.45, 52.17], [-0.3, 5.6, 51.19], [-6.45, 5.57, 51.19], [-3.37, 5.58, 49.87], [-8.42, 7.47, 49.62], [-1.4, 7.45, 48.3], [-5.35, 7.48, 48.3], [-0.62, 5.56, 47.4], [-6.12, 5.6, 47.4], [-8.42, 5.58, 46.92], [-4.6, 7.41, 46.17], [-2.13, 7.52, 46.16], [-7.18, 7.51, 45.96], [-9.65, 7.41, 45.95], [-3.37, 5.58, 45.2], [-1.08, 1.84, 44.72], [-5.67, 1.8, 44.71], [-0.3, 7.48, 43.82], [-6.45, 7.45, 43.82], [-3.37, 7.47, 42.5], [-8.42, 1.82, 42.25], [-1.4, 5.57, 40.93], [-5.35, 5.59, 40.93], [-0.62, 7.45, 40.03], [-6.12, 7.48, 40.02], [-8.42, 7.47, 39.55], [-4.6, 1.77, 38.79], [-2.13, 1.87, 38.79], [-7.18, 5.63, 38.59], [-9.65, 5.53, 38.58], [-3.37, 7.46, 37.83], [-1.08, 7.49, 37.34], [-5.67, 7.44, 37.34], [-0.3, 1.84, 36.45], [-6.45, 1.81, 36.45], [-3.37, 5.58, 35.13], [-8.42, 7.47, 34.88], [-1.4, 7.45, 33.55], [-5.35, 7.48, 33.56], [-0.59, 5.56, 32.59], [-6.16, 5.59, 32.59], [-8.42, 5.55, 31.91], [-4.63, 7.45, 31.45], [-2.12, 7.45, 31.45], [-7.16, 7.47, 31.11], [-9.69, 7.46, 31.12], [-3.38, 1.83, 30.84], [-1.4, 1.88, 29.81], [-5.35, 1.88, 29.82], [-0.55, 7.5, 29.05], [-6.2, 7.5, 29.05], [-8.42, 1.85, 28.19]], "largest_force_eV_per_A": 0.009}, "notes_on_the_results": {"warnings": ["BaCu₄S₃'s bare levels, and so the dipole, are those of its partly filled plane, and may be far from a real surface's. So may the line-up, where the crystals hardly bond.", "The joined cell has rearranged, moving an atom of Rb in RbLuO₂ by 1.9 Å, and another search could end elsewhere.", "The crystals have begun to react or mix, and the values include that. These atoms have lost at least half of their shortest bonds to their own crystal, and are bonded to the other: 1 Rb of RbLuO₂ (from O to S).", "The calculated cell of BaCu₄S₃ differs in shape from its measured one by over 5%, so the fit and the strains may not be the real crystal's."]}, "run_times": ["structure search with the learned potential PET-MAD and D3 (224 atoms): 384 s on 16 vCPUs (AMD EPYC).", "r²SCAN+rVV10 potentials and edges of a bulk crystal in our DFT code (4 atoms): 2 s on 16 vCPUs (AMD EPYC).", "HSE06 band edges of a bulk crystal in our DFT code (4 atoms): 14 s on 16 vCPUs (AMD EPYC).", "r²SCAN+rVV10 potentials and edges of a bulk crystal in our DFT code (16 atoms): 7 s on 16 vCPUs (AMD EPYC).", "HSE06 band edges of a bulk crystal in our DFT code (16 atoms): 11 s on 16 vCPUs (AMD EPYC).", "r²SCAN+rVV10 relaxation of a slab in our DFT code, 3 runs (96 to 224 atoms): 465 to 12,124 s each on 16 vCPUs (Intel Xeon).", "r²SCAN+rVV10 single point of a slab in our DFT code (224 atoms): 2,061 s on 60 vCPUs (Intel Xeon).", "r²SCAN+rVV10 single point of a slab in our DFT code (96 atoms): 188 s on 16 vCPUs (Intel Xeon).", "r²SCAN+rVV10 relaxation of a slab in our DFT code (128 atoms): 358 s on 16 vCPUs (Intel Xeon).", "r²SCAN+rVV10 single point of a slab in our DFT code (128 atoms): 272 s on 16 vCPUs (Intel Xeon)."]}